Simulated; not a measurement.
{"formula": "Ba2CuTaO6", "space_group": "Fm-3m", "property": "lattice thermal conductivity", "of": {"temperature_K": 300}, "method": {"name": "the phonons' Boltzmann equation with three-phonon, four-phonon and isotope scattering but none by spins, and wave-like tunnelling between branches, on forces from r²SCAN", "program": "The DFT code, phono3py 4.13 and FourPhonon 1.3, with our own scripts for the force constants", "known_error": "In our test of r²SCAN near 300 K on 44 crystals that are bonded in three dimensions, it lay typically 13% above single crystals' measured values and 50% above polycrystals', and one in ten was off by a factor of 2. None of those was a metal or a magnet, or held hydrogen."}, "notes": ["The crystal is taken as perfectly ordered, and any mixing of its elements on one kind of site, as in a solid solution, would usually lower the conductivity, and greatly if their masses differ widely.", "The conductivity is a mean over directions, for the perfect lattice as it is at 0 K, whether or not that survives to this temperature.", "The force constants were fitted to the forces in 26 randomly displaced supercells, with Born charges found by perturbation theory with PBEsol+U, on the crystal as relaxed in that, with a U of 7 eV on Cu.", "The strongest bonds set the cubic forces' share, which says little of a loosely held atom.", "The carriers' medians are weighted by the heat that each mode carries, and that of the free path needn't be the product of the other two. These medians follow whichever modes still carry the heat, so more scattering can raise them.", "Branches are counted from the lowest at each wavevector.", "The phonons' mesh has 729 wavevectors, and a listed mode's share of the heat is that of all its equivalent wavevectors together. The modes nearest Γ also stand for the longer waves that the mesh misses, so their shares, and those of the lowest frequencies, depend on the mesh.", "Tunnelling between branches is in the conductivity, and is left out of the shares of the heat and of the medians.", "The heat capacity and the diffusivity too are the vibrations' alone.", "Wavevectors q are in the reciprocal axes of the conventional cell.", "The values leave out spin–orbit coupling.", "The remaining notes are on the crystal's structure and ground state.", "r²SCAN can choose the wrong magnetic order, or give one to a crystal that really has none."], "caution": "The crystal's structure or ground state is in some doubt; see the notes after the results.", "values": {"conductivity_W_per_m_K": 7.6, "isotopically_pure_conductivity_W_per_m_K": 7.7, "conductivity_in_100_nm_grains_W_per_m_K": 5.1, "frequency_below_which_heat_is_carried_in_100_nm_grains_cm-1": {"50%": 90, "90%": 331}, "percent_of_heat_by_the_lowest_three_branches_in_100_nm_grains": 56, "lattice_thermal_diffusivity_mm2_per_s": 2.9, "isochoric_heat_capacity_MJ_per_m3_K": 2.61, "heat_carriers": {"median_free_path_nm": 35, "median_speed_km_per_s": 2.9, "median_lifetime_ps": 11, "percent_of_heat_capacity_that_carries_half_the_heat": 1.1}, "frequency_below_which_heat_is_carried_cm-1": {"50%": 72, "90%": 301}, "percent_of_heat_by_frequency_cm-1": {"0 to 50": 36, "50 to 100": 30, "100 to 150": 9, "150 to 200": 8, "200 to 250": 3, "250 to 300": 4, "300 to 350": 4, "350 to 400": 4, "over 400": 2}, "percent_of_heat_by_branch": {"1": 20, "2": 23, "3": 27, "4": 1, "5": 1, "6": 2, "7 to 30": 26}, "modes_that_carry_the_most_heat": [{"branch": 3, "at": "q = (1/9, 1/9, 1/9)", "equivalent_wavevectors": 8, "frequency_cm-1": 47, "speed_km_per_s": 5.7, "lifetime_ps": 36, "percent_of_heat": 10.1}, {"branch": 2, "at": "q = (2/9, 0, 0)", "equivalent_wavevectors": 6, "frequency_cm-1": 33, "speed_km_per_s": 3.4, "lifetime_ps": 74, "percent_of_heat": 5.1}, {"branch": 1, "at": "q = (2/9, 0, 0)", "equivalent_wavevectors": 6, "frequency_cm-1": 33, "speed_km_per_s": 3.4, "lifetime_ps": 74, "percent_of_heat": 5.1}, {"branch": 3, "at": "q = (1/3, 1/9, 1/9)", "equivalent_wavevectors": 24, "frequency_cm-1": 83, "speed_km_per_s": 4.8, "lifetime_ps": 11, "percent_of_heat": 4.7}, {"branch": 3, "at": "q = (2/9, 2/9, 0)", "equivalent_wavevectors": 12, "frequency_cm-1": 73, "speed_km_per_s": 5.1, "lifetime_ps": 16, "percent_of_heat": 4.0}, {"branch": 1, "at": "q = (1/9, 1/9, 1/9)", "equivalent_wavevectors": 8, "frequency_cm-1": 25, "speed_km_per_s": 3.0, "lifetime_ps": 38, "percent_of_heat": 2.9}, {"branch": 2, "at": "q = (1/9, 1/9, 1/9)", "equivalent_wavevectors": 8, "frequency_cm-1": 25, "speed_km_per_s": 3.0, "lifetime_ps": 38, "percent_of_heat": 2.9}, {"branch": 2, "at": "q = (1/3, 1/9, 1/9)", "equivalent_wavevectors": 24, "frequency_cm-1": 50, "speed_km_per_s": 2.9, "lifetime_ps": 19, "percent_of_heat": 2.9}], "heat_capacity_weighted_anharmonic_linewidth_percent_of_frequency": 1.7, "cubic_forces_at_classical_thermal_displacements_percent_of_harmonic": 17, "four_phonon_percent_of_heat_carrying_phonons_scattering": 5, "tunnelling_percent_of_conductivity": 4}, "structure": {"cell": {"a": 8.064}, "sites": [["Ba", "8c", 0.25, 0.25, 0.25], ["Cu", "4a", 0, 0, 0], ["Ta", "4b", 0.5, 0.5, 0.5], ["O", "24e", 0.253, 0, 0]], "relaxed_in": "r²SCAN", "starting_structure": "a calculated one from the Alexandria database"}, "ground_state": {"method": "r²SCAN", "program": "dft", "energy_above_hull_meV_per_atom": 36, "magnetic_order": "antiferromagnetic"}, "notes_on_the_results": {"notes": ["The forces are those of the antiferromagnetic state that was calculated, at 0 K. Its spins then have less symmetry than the crystal, so the fit averages the force constants over their domains, and misses the harmonic forces by 1.9%. Heat that the spins carry is left out, and so is their scattering of phonons. That scattering would lower the lattice's part, above all where the spins are disordered. In our test at 300 K, MnF₂, MnO and MnTe, and NiO and Fe₂O₃ with a U, came out at 0.7 to 1.4 times their measured conductivities, but Cr₂O₃ at 3.4 times.", "The conductivity would be 5% higher without four-phonon scattering, and unchanged in the relaxation-time approximation.", "Our own correction for the longest sound waves, which phono3py's mesh samples poorly, gives 14% of the conductivity.", "The grains' walls are taken to scatter every phonon. The conductivity in grains includes 0.29 W/(m K) of tunnelling, which was calculated again with the walls' scattering added to the modes' widths.", "Tunnelling isn't calculated again for the mean values without four-phonon scattering and with one isotope of each element, but is held at 0.29 W/(m K).", "By the fitted force constants, the lowest optical mode at Γ is 130 cm⁻¹, with 100% of its kinetic energy on Ba; and the lowest mode of the waves that double the cell, at L, is 81 cm⁻¹, moving the atoms mostly across the wavevector, with 59% of its kinetic energy on Ba and 34% on Ta. A mode can be low because its atoms are heavy, so these shares needn't show which atom is held most loosely.", "A separate calculation of its harmonic spectrum, by frozen waves, found no imaginary mode at its own wavevectors.", "The remaining notes are on the crystal's structure and ground state.", "Without a U, the gap in r²SCAN of a compound with moments on an open d shell can be several times too narrow."]}, "run_times": {"this_property": ["Drawing of randomly displaced supercells: 1 s on 4 vCPUs (AMD EPYC).", "r²SCAN single point, 30 runs (spin-polarised): from 21 s (60 atoms, 2×2×2 k-mesh) to 82 s (100 atoms, 12 k-points) on 16 vCPUs, summing to 21 min.", "PBEsol+U single point, 8 runs (20 atoms, spin-polarised): from 14 s (32 k-points) to 31 s (196 k-points) on 4 vCPUs (AMD EPYC), summing to 3.0 min.", "PBEsol+U search for the lowest filling of the orbitals (20 atoms, 16 k-points, spin-polarised, light settings): 45 s on 4 vCPUs (AMD EPYC).", "PBEsol+U relaxation (20 atoms, 108 k-points, spin-polarised, 5 steps): 23 s on 16 vCPUs (AMD EPYC).", "PBEsol+U single point with band energies, 2 runs (20 atoms, 196 k-points, spin-polarised): 15 s (bands at 33 k-points) and 20 s (bands at 69 k-points) on 16 vCPUs (AMD EPYC).", "PBEsol+U DFPT permittivity and Born charges with their ground state (20 atoms, 196 k-points, further k-points of its own for the field's response, spin-polarised): 3.8 min on 16 vCPUs (AMD EPYC).", "phono3py and FourPhonon, phonon Boltzmann transport with three-phonon scattering and randomly sampled four-phonon processes, after a fit of force constants to given forces (10 atoms, 729 three-phonon q-points): 66 s on 16 vCPUs (AMD EPYC).", "Together these used 7.5 vCPU-hours."]}}